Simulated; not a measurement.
{"material": "amorphous SiO₂/largely crystalline HfO₂ with an oxide layer of 50% Ga and 50% Ta", "family": "dipole layers between amorphous silica and largely crystalline hafnia", "design": {"dopant": "Ta", "codopant": "Ga", "share": 50}, "added_cations_1e14_per_cm2": {"Ga": 3.63, "Ta": 3.63}, "method": "Learned potentials made this structure. NEP89 quenched the two films, and PET-MAD relaxed them, and then, with every mass set to 25 u, melted the middle of the stack at 5000 K, held it at 3200 K for 4.5 ps, cooled it to 1400 K in 9 ps and then to 100 K, and relaxed it. r²SCAN at 500 eV (PAW, Γ point, dipole correction) then relaxed it for up to 12 steps, towards 0.12 eV/Å. Atoms tagged 0 stayed where the potentials put them, and those tagged 2 moved as one body. The undoped stacks' and crystalline oxides' values were calculated beforehand in the DFT code, with the same PAW files. A threshold shift is the vacuum step of a blank, which is the same stack with a layer of HfO₂, less this stack's.", "check_against_measurements": "This method missed its check: for six elements, differences between mean shifts were 0.32 V off, where 0.25 was allowed and predicting no change gives 0.44. That supports a large change's direction, and not its size. The other quantities are unchecked. No measured shift was compared for Ga.", "limits": "There is no silicon channel, gate metal or fixed charge, and the layer was put at the interface by hand. The potentials have no explicit long-range electrostatics. PET-MAD's energies favour large dipoles more than r²SCAN's do, so it probably exaggerates differences between layers. The slab's free faces can set its gap. The melt's height is fixed by an assumed volume for each oxide, which the added thickness mostly repeats.", "note": "This is one small glass. Its step scatters from glass to glass by 0.6 to 1.2 V, depending on the layer, so only the mean of many is a prediction. A state's shares are as the DFT code divides it among the atoms, and another division would give other shares.", "zero_of_the_shifts": "The blank only adds HfO₂ to HfO₂, which should shift nothing, yet its vacuum step lies 0.26 ± 0.05 V from that of the stack with no layer, for an unknown cause. So the zero of these shifts is unsure by about that much, and those from the blank were mostly more negative than the measured ones.", "threshold_shift_of_all_cells_V": {"mean": 0.022, "standard_error": 0.058, "cells": 127, "mean_from_the_stack_with_no_layer": 0.29}, "r2SCAN": {"vacuum_step_hafnia_less_silica_eV": -1.063, "slab_gap_eV": 3.582, "highest_filled_state_shares": {"Si": 0.01, "O": 0.96, "Hf": 0.01, "Ta": 0.0, "Ga": 0.02}, "lowest_empty_state_shares": {"Si": 0.01, "O": 0.35, "Hf": 0.07, "Ta": 0.55, "Ga": 0.02}, "threshold_shift_V": -0.465, "largest_force_left_eV_per_angstrom": 0.053, "dopants": {"Ga": {"effective_coordination_number": 4.02, "oxygen_bond_angstrom": 1.85, "share_of_its_oxygens_on_Si": 0.35, "share_of_its_oxygens_on_Hf": 0.53}, "Ta": {"effective_coordination_number": 4.99, "oxygen_bond_angstrom": 1.932, "share_of_its_oxygens_on_Si": 0.32, "share_of_its_oxygens_on_Hf": 0.47}}, "Si_O_Si_bridges": 41, "oxygens_on_one_Si": 14, "O_O_bonds": 0}, "structure_from_the_learned_potentials": {"cell_angstrom": [10.5, 10.5, 29.0], "elements": "Si O O O O O O O O O Si O Si O O Si Si Si O O O O Si O O O O O Si O O Si O O O Si Si O O O O O O O O Si O Si O O Si Si Si O Si Si Si Si O O Si O O Si O O O Si O O Si O O O Hf Hf Hf O O Hf Hf O O O O Hf O O O Hf O O Hf O O O Hf O O Hf Hf Hf O Hf O O O O Hf O Hf O O O Hf Hf O O O O Hf O Hf O Hf O O O O Hf O O O O O O O Hf O O O O Hf Hf O O O O O O O O Ta Ga Ta O O Ga O Ga O O O Ga Ta O O Ta", "tags": "101111111000101100001001001001001111110001001000101111111000110011000111211211111111222211121212121221211221222221112122212122121222112111211222111111111111111111111111", "positions_angstrom": [[6.572, 3.596, 11.194], [1.604, 3.578, 8.524], [9.085, 1.741, 9.272], [1.879, 2.002, 14.749], [5.044, 7.123, 13.052], [8.324, 9.783, 9.788], [9.371, 0.844, 11.674], [6.046, 4.712, 10.153], [3.752, 0.738, 10.42], [5.848, 6.997, 8.887], [1.526, 3.075, 6.991], [8.261, 9.441, 5.26], [9.391, 2.22, 10.77], [1.726, 1.472, 6.926], [0.439, 9.875, 10.215], [1.014, 6.561, 10.856], [8.939, 3.014, 5.906], [4.393, 4.19, 6.933], [9.164, 0.213, 7.383], [5.529, 4.785, 5.875], [5.611, 2.319, 11.012], [5.599, 0.946, 6.088], [9.341, 0.075, 5.765], [9.432, 5.533, 16.721], [7.541, 5.536, 7.444], [2.897, 3.779, 6.327], [3.842, 1.989, 12.95], [0.413, 10.182, 5.503], [8.28, 0.438, 8.703], [1.928, 7.439, 11.884], [4.138, 5.215, 8.166], [7.196, 8.347, 5.892], [0.339, 2.918, 10.821], [9.142, 8.573, 11.797], [1.498, 4.826, 15.91], [7.025, 8.853, 16.203], [1.359, 8.927, 9.275], [6.448, 3.946, 12.792], [1.435, 9.415, 7.743], [3.192, 10.084, 5.855], [8.231, 4.339, 5.203], [7.546, 10.132, 15.395], [5.116, 2.912, 7.629], [6.744, 0.899, 8.418], [8.298, 6.892, 9.735], [7.1, 5.345, 5.885], [7.702, 2.66, 6.93], [7.386, 6.855, 8.388], [2.896, 8.922, 9.818], [7.171, 6.848, 5.204], [1.631, 3.637, 10.134], [4.964, 5.765, 9.469], [4.043, 2.028, 11.342], [8.17, 3.232, 11.162], [4.204, 9.906, 9.664], [8.704, 7.046, 11.321], [9.478, 9.889, 10.945], [1.708, 10.411, 6.487], [7.702, 8.119, 7.422], [9.097, 1.572, 5.114], [3.294, 2.718, 14.324], [3.029, 3.11, 10.725], [4.488, 10.1, 8.084], [6.295, 1.896, 7.227], [0.832, 7.417, 9.465], [3.3, 9.223, 12.914], [5.653, 8.899, 5.91], [4.717, 10.113, 6.475], [10.487, 3.394, 6.417], [1.659, 5.171, 10.514], [2.742, 5.504, 15.114], [4.003, 6.37, 10.576], [4.672, 6.002, 23.886], [6.34, 5.984, 20.332], [7.447, 6.046, 16.867], [6.11, 9.505, 22.359], [0.079, 2.523, 18.551], [2.712, 9.938, 16.191], [0.547, 7.774, 18.355], [7.438, 0.632, 19.723], [10.222, 9.68, 18.663], [3.444, 9.528, 19.485], [3.746, 2.483, 20.192], [4.037, 5.745, 16.057], [2.23, 6.004, 23.834], [0.86, 2.504, 22.354], [9.922, 9.504, 23.885], [4.996, 0.755, 22.068], [0.982, 6.084, 20.263], [5.297, 2.649, 17.28], [8.636, 9.243, 19.725], [10.244, 7.754, 22.071], [2.242, 7.752, 19.67], [4.997, 7.753, 22.072], [1.332, 0.832, 18.147], [10.246, 4.255, 22.07], [1.109, 0.431, 15.638], [2.23, 2.504, 23.827], [5.525, 9.271, 16.661], [8.776, 4.252, 23.462], [6.113, 2.504, 22.364], [7.423, 4.36, 19.726], [9.922, 6.003, 23.885], [7.116, 7.769, 19.572], [8.443, 6.274, 18.999], [4.996, 4.252, 22.071], [2.272, 0.751, 21.872], [9.344, 3.966, 19.285], [0.861, 6.005, 22.359], [2.23, 9.507, 23.832], [3.524, 4.251, 23.46], [7.481, 2.506, 23.841], [7.524, 4.249, 21.878], [7.903, 8.3, 17.453], [2.768, 4.158, 19.785], [10.368, 5.786, 18.582], [7.524, 0.759, 21.878], [1.258, 4.235, 18.382], [7.523, 7.753, 21.878], [4.671, 9.503, 23.883], [3.524, 0.752, 23.457], [6.644, 2.496, 20.119], [6.11, 6.002, 22.361], [3.477, 6.08, 19.623], [3.525, 7.752, 23.461], [7.48, 9.507, 23.832], [6.187, 9.542, 20.124], [2.274, 4.255, 21.873], [1.027, 9.558, 20.214], [8.775, 7.753, 23.461], [9.924, 2.502, 23.882], [10.244, 0.753, 22.067], [9.906, 2.61, 16.537], [6.932, 5.142, 15.043], [4.671, 2.501, 23.886], [7.098, 1.155, 17.706], [9.345, 1.085, 19.244], [2.68, 0.917, 19.806], [7.481, 6.005, 23.834], [0.71, 9.629, 14.293], [5.932, 6.896, 18.001], [2.273, 7.753, 21.877], [0.861, 9.504, 22.358], [8.776, 0.753, 23.462], [3.273, 7.784, 17.812], [6.935, 2.693, 15.805], [6.798, 4.305, 17.794], [5.171, 9.067, 10.678], [3.145, 4.314, 14.018], [4.243, 0.97, 18.044], [9.331, 4.291, 14.13], [4.314, 2.512, 15.592], [3.924, 9.581, 17.522], [6.571, 6.526, 13.769], [4.021, 7.939, 11.763], [9.813, 0.024, 16.709], [7.634, 6.466, 12.33], [1.833, 8.385, 13.64], [1.201, 2.451, 20.249], [10.349, 4.274, 15.646], [7.032, 7.528, 15.281], [10.084, 6.225, 11.507], [2.208, 6.887, 14.52], [4.276, 6.028, 17.845], [8.305, 1.212, 16.105], [4.192, 4.069, 18.2], [8.569, 1.772, 14.3], [7.659, 3.51, 14.188]]}, "structure_after_r2SCAN": {"cell_angstrom": [10.5, 10.5, 29.0], "elements": "Si O O O O O O O O O Si O Si O O Si Si Si O O O O Si O O O O O Si O O Si O O O Si Si O O O O O O O O Si O Si O O Si Si Si O Si Si Si Si O O Si O O Si O O O Si O O Si O O O Hf Hf Hf O O Hf Hf O O O O Hf O O O Hf O O Hf O O O Hf O O Hf Hf Hf O Hf O O O O Hf O Hf O O O Hf Hf O O O O Hf O Hf O Hf O O O O Hf O O O O O O O Hf O O O O Hf Hf O O O O O O O O Ta Ga Ta O O Ga O Ga O O O Ga Ta O O Ta", "tags": "101111111000101100001001001001001111110001001000101111111000110011000111211211111111222211121212121221211221222221112122212122121222112111211222111111111111111111111111", "positions_angstrom": [[6.515, 3.575, 11.145], [1.604, 3.578, 8.524], [9.046, 1.756, 9.289], [1.783, 2.089, 14.628], [4.906, 7.099, 13.046], [8.338, 9.778, 9.78], [9.38, 0.829, 11.672], [6.064, 4.683, 10.069], [3.696, 0.709, 10.404], [5.848, 6.997, 8.887], [1.526, 3.075, 6.991], [8.261, 9.441, 5.26], [9.365, 2.212, 10.791], [1.726, 1.472, 6.926], [0.449, 9.872, 10.209], [0.964, 6.552, 10.842], [8.939, 3.014, 5.906], [4.393, 4.19, 6.933], [9.164, 0.213, 7.383], [5.529, 4.785, 5.875], [5.574, 2.288, 10.947], [5.599, 0.946, 6.088], [9.341, 0.075, 5.765], [9.324, 5.574, 16.578], [7.541, 5.536, 7.444], [2.897, 3.779, 6.327], [3.804, 1.993, 12.904], [0.413, 10.182, 5.503], [8.28, 0.438, 8.703], [1.881, 7.454, 11.838], [4.138, 5.215, 8.166], [7.196, 8.347, 5.892], [0.303, 2.93, 10.818], [9.156, 8.565, 11.786], [1.417, 4.814, 15.768], [6.909, 8.907, 16.072], [1.344, 8.906, 9.264], [6.283, 4.008, 12.701], [1.435, 9.415, 7.743], [3.192, 10.084, 5.855], [8.231, 4.339, 5.203], [7.444, 10.168, 15.243], [5.116, 2.912, 7.629], [6.744, 0.899, 8.418], [8.318, 6.893, 9.71], [7.1, 5.345, 5.885], [7.702, 2.66, 6.93], [7.386, 6.855, 8.388], [2.89, 8.882, 9.788], [7.171, 6.848, 5.204], [1.601, 3.637, 10.131], [4.968, 5.761, 9.457], [4.006, 2.011, 11.301], [8.117, 3.187, 11.238], [4.187, 9.887, 9.655], [8.681, 7.054, 11.302], [9.488, 9.881, 10.939], [1.708, 10.411, 6.487], [7.702, 8.119, 7.422], [9.097, 1.572, 5.114], [3.209, 2.783, 14.223], [3.002, 3.1, 10.691], [4.488, 10.1, 8.084], [6.295, 1.896, 7.227], [0.79, 7.404, 9.445], [3.249, 9.25, 12.85], [5.653, 8.899, 5.91], [4.717, 10.113, 6.475], [10.487, 3.394, 6.417], [1.624, 5.167, 10.511], [2.639, 5.54, 14.986], [3.998, 6.335, 10.57], [4.517, 6.094, 23.735], [6.196, 6.067, 20.183], [7.34, 6.108, 16.747], [5.956, 9.597, 22.208], [-0.067, 2.597, 18.411], [2.649, 10.064, 16.068], [0.401, 7.85, 18.212], [7.302, 0.712, 19.576], [10.062, 9.744, 18.521], [3.294, 9.614, 19.364], [3.587, 2.59, 20.072], [3.932, 5.808, 15.921], [2.075, 6.096, 23.684], [0.705, 2.596, 22.203], [9.767, 9.596, 23.735], [4.841, 0.847, 21.917], [0.839, 6.159, 20.118], [5.192, 2.748, 17.175], [8.481, 9.326, 19.583], [10.09, 7.846, 21.92], [2.091, 7.85, 19.514], [4.842, 7.845, 21.922], [1.206, 0.93, 17.975], [10.091, 4.347, 21.919], [1.02, 0.544, 15.569], [2.075, 2.596, 23.676], [5.429, 9.357, 16.547], [8.621, 4.344, 23.312], [5.958, 2.596, 22.213], [7.288, 4.444, 19.594], [9.767, 6.095, 23.735], [6.965, 7.849, 19.424], [8.294, 6.339, 18.849], [4.841, 4.344, 21.921], [2.117, 0.843, 21.721], [9.202, 4.039, 19.149], [0.706, 6.096, 22.209], [2.075, 9.599, 23.682], [3.369, 4.343, 23.309], [7.326, 2.598, 23.691], [7.369, 4.341, 21.728], [7.794, 8.356, 17.318], [2.611, 4.258, 19.64], [10.224, 5.856, 18.444], [7.369, 0.851, 21.728], [1.105, 4.314, 18.231], [7.368, 7.845, 21.727], [4.516, 9.595, 23.732], [3.369, 0.844, 23.306], [6.498, 2.58, 19.965], [5.955, 6.094, 22.211], [3.327, 6.177, 19.478], [3.37, 7.844, 23.31], [7.326, 9.599, 23.682], [6.036, 9.624, 19.965], [2.119, 4.347, 21.722], [0.874, 9.65, 20.062], [8.62, 7.845, 23.311], [9.769, 2.594, 23.732], [10.09, 0.845, 21.917], [9.807, 2.642, 16.381], [6.856, 5.18, 14.942], [4.516, 2.593, 23.735], [6.978, 1.21, 17.563], [9.211, 1.16, 19.117], [2.546, 1.014, 19.66], [7.326, 6.097, 23.684], [0.665, 9.729, 14.217], [5.802, 6.975, 17.854], [2.118, 7.845, 21.726], [0.706, 9.596, 22.207], [8.621, 0.845, 23.311], [3.135, 7.886, 17.673], [6.856, 2.761, 15.682], [6.66, 4.376, 17.668], [5.149, 9.053, 10.669], [3.071, 4.373, 13.875], [4.137, 1.065, 17.959], [9.235, 4.327, 13.992], [4.213, 2.6, 15.5], [3.83, 9.677, 17.414], [6.466, 6.538, 13.68], [3.953, 7.935, 11.719], [9.688, 0.074, 16.583], [7.541, 6.514, 12.252], [1.775, 8.458, 13.602], [1.053, 2.534, 20.095], [10.254, 4.32, 15.501], [6.905, 7.575, 15.165], [10.042, 6.209, 11.507], [2.037, 6.921, 14.447], [4.138, 6.119, 17.706], [8.187, 1.249, 15.953], [4.052, 4.155, 18.072], [8.43, 1.811, 14.15], [7.559, 3.56, 14.05]]}, "run_times": ["melt and quench of 2 cells with the learned potential PET-MAD, 64 runs (168 atoms): 1,980 to 5,431 s each on 4 vCPUs (AMD EPYC, Intel Xeon).", "r²SCAN relaxation, 128 runs (168 atoms): 87 to 1,129 s each on 16 vCPUs (AMD EPYC, Intel Xeon).", "HSE06 single point, 4 runs (168 atoms): 411 to 964 s each on 16 vCPUs (AMD EPYC, Intel Xeon)."]}